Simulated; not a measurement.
{"formula": "Sc5Mg4Rh", "space_group": "P4/mmm", "property": "magnetic ordering temperature, exchange couplings and magnons", "method": {"name": "r²SCAN linear response, with a classical Monte Carlo", "program": "The DFT code and UppASD 6.0.2"}, "notes": ["The spins are turned slightly, with all the electrons free to relax, and the energy is mapped on E = −Σ J e·e over pairs of unit vectors, so a positive J favours parallel spins.", "The model leaves out anisotropy, which can hold a collinear order against a small gain.", "The Curie–Weiss temperature is much rougher than an ordering temperature, and can have the wrong sign where couplings compete.", "A coupling's neighbours are the number of such pairs that an atom of its first site has, on average.", "An element's sites are numbered as they come in the structure."], "caution": "The crystal's structure or ground state is in some doubt; see the notes after the results.", "values": {"curie_temperature_K": null, "mean_field_temperature_K": 108, "curie_weiss_temperature_K": 98, "model_keeps_the_order": false, "magnon_bandwidth_meV": null, "mean_spins_with_what_they_induce_μB": {"Sc1": 0.53, "Sc2": 0.51}, "chief_couplings": [{"pair": "Sc1–Sc1", "distance_Å": 3.36, "neighbours": 4, "spins": "parallel", "J_meV": 8.4}, {"pair": "Sc1–Sc1", "distance_Å": 4.75, "neighbours": 4, "spins": "parallel", "J_meV": -3.0}, {"pair": "Sc1–Sc1", "distance_Å": 7.5, "neighbours": 8, "spins": "parallel", "J_meV": 0.9}, {"pair": "Sc2–Sc2", "distance_Å": 3.36, "neighbours": 4, "spins": "parallel", "J_meV": 8.0}, {"pair": "Sc2–Sc2", "distance_Å": 4.75, "neighbours": 4, "spins": "parallel", "J_meV": -2.4}, {"pair": "Sc2–Sc2", "distance_Å": 13.11, "neighbours": 4, "spins": "parallel", "J_meV": -0.15}, {"pair": "Sc1–Sc2", "distance_Å": 4.08, "neighbours": 2, "spins": "opposed", "J_meV": -0.6}, {"pair": "Sc1–Sc2", "distance_Å": 5.28, "neighbours": 8, "spins": "opposed", "J_meV": -2.1}, {"pair": "Sc1–Sc2", "distance_Å": 7.85, "neighbours": 8, "spins": "opposed", "J_meV": 0.9}]}, "structure": {"cell": {"a": 3.356, "c": 19.425}, "sites": [["Sc", "1a", 0, 0, 0], ["Sc", "2g", 0, 0, 0.21], ["Sc", "2g", 0, 0, 0.4223], ["Mg", "2h", 0.5, 0.5, 0.1049], ["Mg", "2h", 0.5, 0.5, 0.3141], ["Rh", "1d", 0.5, 0.5, 0.5]], "relaxed_in": "r²SCAN", "starting_structure": "a calculated one from the Alexandria database"}, "ground_state": {"method": "r²SCAN", "program": "dft", "energy_above_hull_meV_per_atom": 17, "magnetic_order": "ferrimagnetic", "kind_of_order_is_decided_in_this_method": false}, "notes_on_the_results": {"notes": ["In this calculation it is a metal.", "All of one atom's couplings add up to: Sc1 +28.8, Sc2 +26.8 meV. In such a sum each counts as positive where it favours this order. The model fades them out between 12 and 24 Å, and each sum is of the faded ones, though the chief couplings are given whole. In the model, parallel spins lie 1.0 meV per spin above this order, with the structure held.", "Cooled in UppASD, the model ends in a spiral or canted state, 0.11 meV per spin below this order. That gain is 0.8% of the cooled state's energy. In that state the Sc1–Sc2 pairs at 5.28 Å that are opposed in this order have a mean cosine of −0.63, and the Sc1–Sc2 pairs at 8.54 Å that are opposed in this order have a mean cosine of −0.58.", "In a classical Monte Carlo (UppASD) the cooled state orders at 37 K, against 108 K in mean field. Since that state isn't the collinear order that was calculated, only the mean-field figure, which is nearly the same for both, is given as a value. Moments this small change their size as they turn, which the model leaves out, so the temperatures may be wrong by a factor of two or more. In a ferrimagnet the Curie–Weiss temperature describes only the susceptibility far above the transition, and says little about the transition itself.", "The response is on a k-mesh of 675 points, with a smearing of 0.1 eV.", "A metal's distant couplings converge slowly. In our test on 142 metals of up to 16 atoms, by the force theorem, a k-mesh 1.5 times as fine, with the couplings faded out by 36 Å, changed the mean-field temperature by a median 1%. It changed those stiffnesses and magnon speeds that we would give as values by a median 3%, and one in ten by over 14%, and it reversed the order's stability against small turns in 9 of the metals.", "The remaining notes are on the crystal's structure and ground state.", "The magnetic order is undecided, since the lowest states are too close to rank with confidence. DFT often gives a metal weak moments that the real one lacks, so this one's may not be real."]}, "run_times": {"this_property": ["r²SCAN single point (10 atoms, 64 k-points, spin-polarised, light settings): 12 s on 4 vCPUs (AMD EPYC).", "r²SCAN single point with exchange couplings (10 atoms, 675 k-points, spin-polarised): 18 min on 16 vCPUs (Intel Xeon).", "UppASD, classical Heisenberg Monte Carlo temperature scan with the model's ground state (3 spins and 1,187 couplings per cell, supercells of some thousands of spins): 44 min on 2 vCPUs (Intel Xeon).", "Together these used 6.3 vCPU-hours."]}}